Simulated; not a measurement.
{"formula": "CuZn", "space_group": "Pm-3m", "property": "plasma frequency and Fermi velocity", "method": {"name": "r²SCAN", "program": "The DFT code and BoltzTraP2 26.3.1", "known_error": "In our tests on 28 metals, its plasma frequencies missed the measured ones by 13% in the median and were mostly too high, most of all in the magnets Fe and FeSn, at 1.7 and 2.6 times the measured."}, "notes": ["BoltzTraP2 interpolated the bands from 648 irreducible k-points. The sums over the Fermi surface are at 300 K, without spin–orbit coupling. The plasma frequency is Drude's, unscreened. All electrons are taken to have one mean free path λ, which isn't calculated. Correlations that make electrons heavier are left out."], "caution": "The crystal's structure or ground state is in some doubt; see the notes after the results.", "structure": {"cell": {"a": 2.919}, "sites": [["Cu", "1a", 0, 0, 0], ["Zn", "1b", 0.5, 0.5, 0.5]], "relaxed_in": "r²SCAN", "starting_structure": "a calculated one from the Alexandria database"}, "values": {"plasma_frequency_eV": 9.89, "rms_fermi_velocity_1e5_m_per_s": 14.1, "resistivity_times_mean_free_path_1e-16_ohm_m2": 7.13}, "ground_state": {"method": "r²SCAN", "program": "dft", "energy_above_hull_meV_per_atom": 2, "magnetic_order": "none"}, "notes_on_the_results": {"notes": ["On their own k-mesh, these sums have 0.23 states per eV and atom at the Fermi level.", "The remaining notes are on the crystal's structure and ground state.", "The crystal's relaxation began in space group P4/mmm with 2 atoms in the primitive cell, and ended within 0.03 Å of the higher symmetry of space group Pm-3m.", "Learned potentials relaxed some other structures of this formula and put them higher, and DFT didn't calculate them, so one may still be lower."]}, "run_times": {"this_property": ["r²SCAN single point with band energies, 3 runs (2 atoms, 1,694 k-points): from 7 s (bands at 252 k-points) to 8 s (bands at 648 k-points) on 4 vCPUs (AMD EPYC), summing to 22 s.", "BoltzTraP2, band interpolation and Boltzmann transport, 2 runs (2 atoms, 2 bands): 5 s (252 irreducible k-points) and 5 s (648 irreducible k-points) on 4 vCPUs (AMD EPYC).", "Together these used 2.1 vCPU-minutes."]}}